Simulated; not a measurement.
{"material": "amorphous SiO₂/largely crystalline HfO₂ with an oxide layer of 75% La and 25% Li", "family": "dipole layers between amorphous silica and largely crystalline hafnia", "design": {"dopant": "La", "codopant": "Li", "share": 25}, "added_cations_1e14_per_cm2": {"La": 5.44, "Li": 1.81}, "method": "Learned potentials made this structure. NEP89 quenched the two films, and PET-MAD relaxed them, and then, with every mass set to 25 u, melted the middle of the stack at 5000 K, held it at 3200 K for 4.5 ps, cooled it to 1400 K in 9 ps and then to 100 K, and relaxed it. r²SCAN at 500 eV (PAW, Γ point, dipole correction) then relaxed it for up to 12 steps, towards 0.12 eV/Å. Atoms tagged 0 stayed where the potentials put them, and those tagged 2 moved as one body. The undoped stacks' and crystalline oxides' values were calculated beforehand in the DFT code, with the same PAW files. A threshold shift is the vacuum step of a blank, which is the same stack with a layer of HfO₂, less this stack's.", "check_against_measurements": "This method missed its check: for six elements, differences between mean shifts were 0.32 V off, where 0.25 was allowed and predicting no change gives 0.44. That supports a large change's direction, and not its size. The other quantities are unchecked. No measured shift was compared for Li.", "limits": "There is no silicon channel, gate metal or fixed charge, and the layer was put at the interface by hand. The potentials have no explicit long-range electrostatics. PET-MAD's energies favour large dipoles more than r²SCAN's do, so it probably exaggerates differences between layers. The slab's free faces can set its gap. The melt's height is fixed by an assumed volume for each oxide, which the added thickness mostly repeats.", "note": "This is one small glass. Its step scatters from glass to glass by 0.6 to 1.2 V, depending on the layer, so only the mean of many is a prediction. A state's shares are as the DFT code divides it among the atoms, and another division would give other shares.", "zero_of_the_shifts": "The blank only adds HfO₂ to HfO₂, which should shift nothing, yet its vacuum step lies 0.26 ± 0.05 V from that of the stack with no layer, for an unknown cause. So the zero of these shifts is unsure by about that much, and those from the blank were mostly more negative than the measured ones.", "threshold_shift_of_all_cells_V": {"mean": -0.738, "standard_error": 0.068, "cells": 127, "mean_from_the_stack_with_no_layer": -0.471}, "r2SCAN": {"vacuum_step_hafnia_less_silica_eV": -1.205, "slab_gap_eV": 4.54, "highest_filled_state_shares": {"Si": 0.0, "O": 0.95, "Hf": 0.04, "La": 0.0, "Li": 0.0}, "lowest_empty_state_shares": {"Si": 0.02, "O": 0.4, "Hf": 0.17, "La": 0.4, "Li": 0.01}, "threshold_shift_V": -0.712, "largest_force_left_eV_per_angstrom": 0.077, "dopants": {"La": {"effective_coordination_number": 4.88, "oxygen_bond_angstrom": 2.407, "share_of_its_oxygens_on_Si": 0.84, "share_of_its_oxygens_on_Hf": 0.32}, "Li": {"effective_coordination_number": 3.08, "oxygen_bond_angstrom": 1.92, "share_of_its_oxygens_on_Si": 0.71, "share_of_its_oxygens_on_Hf": 0.29}}, "Si_O_Si_bridges": 38, "oxygens_on_one_Si": 20, "O_O_bonds": 0}, "structure_from_the_learned_potentials": {"cell_angstrom": [10.5, 10.5, 29.0], "elements": "Si Si O O Si O Si O O O O O Si O O O Si O O O O Si O O Si O O O O O Si O O O O O O Si O O Si O O O Si O O O O O O Si O Si O O O Si O Si Si O Si Si Si Si Si O Si O Si O O O O Hf O Hf O O Hf O O Hf Hf Hf O Hf Hf O Hf O O O O O O O O Hf Hf O O O Hf Hf O Hf O O O O O Hf O O Hf Hf O O O Hf O O O O O Hf O O O Hf Hf O O O O Hf Hf Hf O O O O O O O O O O O La La La La Li La La O O O Li", "tags": "111011001010100101001111001110011000111011100111001000000111101000000110222122221111121121111222212122212212221121122211112111211122212211212121111111111111111111", "positions_angstrom": [[0.649, 3.646, 14.599], [0.384, 8.468, 10.697], [9.527, 7.896, 9.892], [8.092, 8.083, 7.762], [0.277, 3.006, 9.06], [6.984, 0.387, 19.734], [3.524, 4.917, 7.788], [3.116, 3.634, 6.843], [2.953, 1.077, 10.409], [4.098, 6.416, 5.296], [4.392, 5.861, 11.835], [0.769, 2.7, 5.867], [4.431, 1.707, 10.761], [2.774, 8.664, 6.266], [2.64, 6.227, 7.429], [10.212, 1.899, 10.144], [5.498, 5.743, 5.928], [0.548, 4.365, 9.825], [1.29, 6.825, 5.34], [4.812, 10.078, 5.86], [1.282, 9.552, 9.786], [4.582, 4.682, 10.72], [1.19, 2.143, 14.254], [3.603, 9.147, 10.861], [6.309, 0.128, 6.054], [5.06, 5.32, 7.434], [6.731, 9.072, 17.938], [3.344, 10.087, 13.499], [3.586, 4.729, 9.423], [6.863, 2.955, 7.497], [2.055, 2.389, 6.823], [5.201, 1.921, 9.347], [3.935, 6.788, 14.312], [10.346, 6.828, 7.681], [1.585, 2.335, 8.381], [8.13, 5.674, 8.775], [5.738, 3.633, 16.214], [8.692, 2.078, 10.771], [7.683, 1.473, 9.676], [6.619, 6.899, 5.872], [6.321, 2.084, 16.199], [5.108, 0.569, 11.755], [8.245, 6.106, 11.37], [3.594, 10.123, 8.295], [2.75, 7.057, 6.035], [8.439, 3.697, 10.787], [6.122, 4.783, 10.223], [8.288, 6.988, 15.981], [6.418, 1.572, 5.295], [9.166, 7.465, 5.44], [8.791, 1.336, 12.17], [3.431, 10.082, 6.688], [10.021, 4.987, 5.93], [7.791, 7.989, 6.155], [2.642, 0.963, 6.325], [6.151, 4.342, 5.321], [6.517, 0.387, 7.639], [4.971, 6.784, 13.098], [10.156, 9.332, 11.859], [2.842, 10.064, 9.756], [4.286, 9.688, 12.261], [9.66, 3.036, 7.85], [7.699, 5.07, 10.265], [9.029, 7.041, 8.601], [10.364, 6.546, 6.07], [6.956, 3.012, 5.864], [6.589, 1.735, 8.524], [8.534, 3.008, 5.468], [9.867, 3.431, 6.275], [1.174, 7.193, 11.213], [9.54, 7.598, 15.129], [7.341, 9.453, 5.602], [5.989, 7.377, 23.699], [8.382, 9.126, 21.692], [3.182, 0.376, 23.647], [5.48, 3.989, 18.318], [5.66, 2.127, 21.888], [9.798, 0.373, 22.177], [5.989, 0.377, 23.699], [3.132, 9.128, 21.69], [0.277, 7.416, 18.301], [0.81, 4.037, 16.172], [4.36, 2.171, 18.236], [2.867, 2.114, 19.57], [0.346, 3.844, 18.219], [7.133, 9.126, 23.277], [1.753, 3.892, 19.694], [8.222, 2.098, 19.528], [4.547, 7.377, 22.172], [6.46, 6.289, 13.547], [2.838, 9.131, 19.573], [1.497, 9.084, 18.006], [4.238, 9.085, 18.047], [5.66, 5.626, 21.887], [3.131, 2.128, 21.69], [0.74, 0.373, 23.703], [3.131, 5.63, 21.69], [1.742, 0.375, 19.761], [8.43, 3.878, 23.651], [8.178, 5.593, 19.541], [1.885, 5.624, 23.277], [5.989, 3.878, 23.701], [0.41, 9.125, 21.889], [4.285, 7.351, 20.022], [7.134, 5.626, 23.278], [1.885, 2.124, 23.277], [9.56, 5.546, 18.086], [7.134, 2.126, 23.278], [0.739, 3.875, 23.705], [3.18, 3.876, 23.646], [9.578, 2.154, 18.013], [1.723, 7.386, 19.838], [8.381, 2.128, 21.693], [5.574, 7.388, 18.457], [7.014, 3.813, 19.637], [3.181, 7.377, 23.648], [9.797, 7.374, 22.178], [4.548, 3.878, 22.173], [1.634, 2.052, 17.907], [9.528, 3.834, 20.009], [6.872, 1.962, 17.777], [2.866, 5.664, 19.575], [0.409, 5.625, 21.891], [9.585, 3.733, 14.156], [1.562, 5.765, 17.953], [9.522, 7.388, 19.975], [0.409, 2.125, 21.892], [5.474, 0.305, 18.332], [4.274, 4.013, 20.012], [0.404, 7.423, 16.013], [0.741, 7.374, 23.702], [1.886, 9.123, 23.276], [9.797, 3.874, 22.178], [0.531, 0.301, 16.114], [8.43, 7.377, 23.652], [8.43, 0.375, 23.65], [7.01, 7.383, 19.85], [8.15, 9.152, 19.577], [4.549, 0.378, 22.174], [0.344, 0.367, 18.171], [5.66, 9.127, 21.887], [9.522, 0.37, 19.967], [8.381, 5.629, 21.692], [5.264, 0.838, 16.178], [4.341, 3.199, 11.416], [9.424, 9.126, 17.99], [5.314, 8.398, 12.601], [4.263, 0.322, 20.009], [9.539, 6.742, 13.727], [1.528, 4.78, 13.831], [6.724, 5.699, 17.973], [7.674, 4.994, 15.06], [2.634, 0.69, 15.414], [2.348, 6.014, 15.703], [8.105, 8.13, 12.451], [8.037, 8.817, 16.62], [9.427, 1.016, 14.434], [0.202, 5.308, 11.87], [4.205, 5.706, 17.955], [8.97, 9.094, 14.696], [7.516, 2.091, 15.145], [0.248, 0.523, 11.29]]}, "structure_after_r2SCAN": {"cell_angstrom": [10.5, 10.5, 29.0], "elements": "Si Si O O Si O Si O O O O O Si O O O Si O O O O Si O O Si O O O O O Si O O O O O O Si O O Si O O O Si O O O O O O Si O Si O O O Si O Si Si O Si Si Si Si Si O Si O Si O O O O Hf O Hf O O Hf O O Hf Hf Hf O Hf Hf O Hf O O O O O O O O Hf Hf O O O Hf Hf O Hf O O O O O Hf O O Hf Hf O O O Hf O O O O O Hf O O O Hf Hf O O O O Hf Hf Hf O O O O O O O O O O O La La La La Li La La O O O Li", "tags": "111011001010100101001111001110011000111011100111001000000111101000000110222122221111121121111222212122212212221121122211112111211122212211212121111111111111111111", "positions_angstrom": [[0.649, 3.612, 14.21], [0.411, 8.54, 10.67], [9.551, 7.868, 9.907], [8.092, 8.083, 7.762], [0.287, 3.048, 9.036], [6.877, 0.345, 19.262], [3.524, 4.917, 7.788], [3.116, 3.634, 6.843], [2.937, 1.088, 10.401], [4.098, 6.416, 5.296], [4.405, 5.903, 11.749], [0.769, 2.7, 5.867], [4.414, 1.728, 10.749], [2.774, 8.664, 6.266], [2.64, 6.227, 7.429], [10.239, 1.999, 10.188], [5.498, 5.743, 5.928], [0.554, 4.461, 9.674], [1.29, 6.825, 5.34], [4.812, 10.078, 5.86], [1.278, 9.607, 9.716], [4.554, 4.679, 10.688], [1.121, 2.094, 13.842], [3.631, 9.145, 10.775], [6.309, 0.128, 6.054], [5.06, 5.32, 7.434], [6.601, 9.026, 17.499], [3.304, 10.033, 13.368], [3.548, 4.712, 9.408], [6.863, 2.955, 7.497], [2.055, 2.389, 6.823], [5.209, 1.933, 9.35], [3.987, 6.906, 14.197], [10.346, 6.828, 7.681], [1.585, 2.335, 8.381], [8.13, 5.674, 8.775], [5.536, 3.597, 15.773], [8.68, 2.103, 10.726], [7.735, 1.456, 9.603], [6.619, 6.899, 5.872], [6.223, 2.1, 15.775], [5.103, 0.588, 11.721], [8.108, 6.152, 11.287], [3.594, 10.123, 8.295], [2.75, 7.057, 6.035], [8.398, 3.714, 10.73], [6.072, 4.723, 10.138], [8.274, 7.024, 15.717], [6.418, 1.572, 5.295], [9.166, 7.465, 5.44], [8.641, 1.3, 12.08], [3.431, 10.082, 6.688], [10.021, 4.987, 5.93], [7.791, 7.989, 6.155], [2.642, 0.963, 6.325], [6.151, 4.342, 5.321], [6.517, 0.387, 7.639], [5.012, 6.834, 12.983], [10.161, 9.466, 11.755], [2.839, 10.082, 9.728], [4.298, 9.688, 12.17], [9.66, 3.036, 7.85], [7.628, 5.068, 10.223], [9.029, 7.041, 8.601], [10.364, 6.546, 6.07], [6.956, 3.012, 5.864], [6.589, 1.735, 8.524], [8.534, 3.008, 5.468], [9.867, 3.431, 6.275], [1.235, 7.308, 11.208], [9.492, 7.645, 14.842], [7.341, 9.453, 5.602], [5.878, 7.32, 23.247], [8.27, 9.068, 21.239], [3.07, 0.319, 23.194], [5.362, 3.916, 17.876], [5.549, 2.069, 21.436], [9.687, 0.316, 21.725], [5.878, 0.32, 23.247], [3.021, 9.07, 21.237], [0.169, 7.362, 17.888], [0.808, 3.928, 15.793], [4.184, 2.094, 17.725], [2.763, 2.057, 19.138], [0.246, 3.778, 17.807], [7.022, 9.068, 22.824], [1.645, 3.835, 19.286], [8.106, 2.062, 19.082], [4.436, 7.319, 21.72], [6.475, 6.329, 13.425], [2.74, 9.07, 19.139], [1.371, 9.026, 17.641], [4.111, 9.055, 17.588], [5.549, 5.568, 21.435], [3.02, 2.07, 21.238], [0.628, 0.316, 23.25], [3.02, 5.572, 21.238], [1.643, 0.314, 19.37], [8.318, 3.82, 23.199], [8.054, 5.529, 19.076], [1.774, 5.566, 22.825], [5.878, 3.82, 23.248], [0.299, 9.068, 21.437], [4.186, 7.299, 19.559], [7.023, 5.568, 22.825], [1.773, 2.067, 22.825], [9.409, 5.426, 17.609], [7.023, 2.068, 22.825], [0.628, 3.817, 23.253], [3.069, 3.819, 23.193], [9.441, 2.088, 17.552], [1.618, 7.321, 19.426], [8.27, 2.07, 21.24], [5.455, 7.331, 17.976], [6.893, 3.776, 19.218], [3.07, 7.32, 23.196], [9.686, 7.317, 21.725], [4.437, 3.82, 21.721], [1.498, 1.991, 17.532], [9.419, 3.769, 19.565], [6.709, 2.015, 17.382], [2.75, 5.603, 19.141], [0.298, 5.567, 21.438], [9.603, 3.816, 13.766], [1.414, 5.695, 17.57], [9.394, 7.315, 19.522], [0.298, 2.067, 21.44], [5.371, 0.256, 17.878], [4.162, 3.929, 19.558], [0.369, 7.433, 15.683], [0.63, 7.317, 23.25], [1.775, 9.066, 22.824], [9.686, 3.817, 21.726], [0.513, 0.242, 15.777], [8.319, 7.319, 23.2], [8.319, 0.318, 23.198], [6.885, 7.315, 19.366], [8.021, 9.096, 19.125], [4.438, 0.32, 21.722], [0.236, 0.301, 17.81], [5.548, 9.07, 21.434], [9.402, 0.325, 19.543], [8.27, 5.571, 21.24], [5.266, 0.783, 15.723], [4.308, 3.211, 11.414], [9.304, 9.1, 17.571], [5.364, 8.435, 12.475], [4.17, 0.281, 19.559], [9.526, 6.845, 13.431], [1.584, 4.735, 13.49], [6.599, 5.616, 17.494], [7.673, 4.98, 14.858], [2.613, 0.773, 15.161], [2.32, 5.997, 15.359], [8.056, 8.26, 12.208], [7.88, 8.831, 16.186], [9.384, 1.017, 14.238], [0.123, 5.411, 11.695], [4.067, 5.644, 17.499], [8.866, 9.129, 14.438], [7.49, 2.222, 14.826], [0.446, 0.609, 11.209]]}, "run_times": ["melt and quench of 2 cells with the learned potential PET-MAD, 64 runs (162 atoms): 2,010 to 5,324 s each on 4 vCPUs (AMD EPYC, Intel Xeon).", "r²SCAN relaxation, 127 runs (162 atoms): 122 to 1,111 s each on 16 vCPUs (AMD EPYC, Intel Xeon).", "HSE06 single point, 4 runs (162 atoms): 418 to 564 s each on 16 vCPUs (AMD EPYC)."]}